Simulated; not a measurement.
{"formula": "NbC", "space_group": "Fm-3m", "property": "sound speeds, the Debye temperature, and rough estimates of the thermal conductivity", "method": {"name": "Christoffel's equation for sound, starting from the crystal as relaxed in PBE+D3", "program": "dft", "run_in": "PBE+D3", "by_quantity": ["Debye temperature, longitudinal speed of sound, transverse speed of sound: PBE+D3, from the elastic constants"], "in_general": "The elastic constants, from strained cells in the ground state's own method, give the speeds and the Debye temperature. Cahill's model gives the conductivity of a glass, and Slack's formula a rough one for the crystal, with no scattering calculated and the anharmonicity guessed from Poisson's ratio. In our test on 51 measured crystals, with r²SCAN's elastic constants, Slack's was typically off by a factor of 2.6, either way. The ground state's own program gives the stresses. Our own scripts fit the elastic constants to them, and apply the published formulas."}, "structure": {"cell": {"a": 4.45}, "sites": [["Nb", "4a", 0, 0, 0], ["C", "4b", 0.5, 0.5, 0.5]], "relaxed_in": "PBE+D3", "starting_structure": "a measured one from the Crystallography Open Database"}, "values": {"longitudinal_sound_speed_of_a_polycrystal_in_km/s": 8.77, "shear_sound_speed_of_a_polycrystal_in_km/s": 5.25, "Debye_mean_of_the_sound_speeds_in_km/s": 5.77, "highest_sound_speed_in_any_direction_in_km/s": 9.53, "lowest_sound_speed_in_any_direction_in_km/s": 4.71, "acoustic_impedance_of_a_polycrystal_in_MRayl": 69.4, "Debye_temperature_from_the_elastic_constants_in_K": 772, "least_lattice_thermal_conductivity_at_300_K_by_Cahill's_model_in_W/(m_K)": 1.53, "lattice_thermal_conductivity_at_300_K_by_Slack's_formula_in_W/(m_K)": null}, "notes_on_the_results": {"notes": ["Sound, from the elastic constants by the DFT code's PBE+D3: in a polycrystal 8.77 km/s lengthwise and 5.25 in shear, from a bulk modulus of 318 GPa, a shear modulus of 218 GPa and a density of 7.91 g/cm³. Its acoustic impedance is 69.4 MRayl.", "The three waves' speeds in km/s are 9.53, 4.71 and 4.71 along a. Over all directions they range from 4.71 to 9.53.", "Debye temperature: 772 K, from a mean speed of 5.77 km/s, which is over the single crystal's directions and weights the slowest waves most.", "Cahill's model gives 1.53 W/(m K) at 300 K for the conductivity that its lattice would have as a glass, which is roughly the least that it could have.", "In PBE+D3 it is a metal, whose electrons carry and scatter heat, so Slack's estimate is left out."]}, "run_times": {"this_calculation": ["PBE+D3 relaxation in a fixed cell for the elastic constants, 2 runs (2 atoms, 26×26×26 k-mesh, 1 step): 3 to 7 s each on 16 vCPUs (Intel Xeon)."]}}